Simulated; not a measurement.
{"material": "amorphous SiO₂/largely crystalline HfO₂ with an oxide layer of 75% Li and 25% Al", "family": "dipole layers between amorphous silica and largely crystalline hafnia", "design": {"dopant": "Al", "codopant": "Li", "share": 75}, "added_cations_1e14_per_cm2": {"Al": 1.81, "Li": 5.44}, "method": "Learned potentials made this structure. NEP89 quenched the two films, and PET-MAD relaxed them, and then, with every mass set to 25 u, melted the middle of the stack at 5000 K, held it at 3200 K for 4.5 ps, cooled it to 1400 K in 9 ps and then to 100 K, and relaxed it. r²SCAN at 500 eV (PAW, Γ point, dipole correction) then relaxed it for up to 12 steps, towards 0.12 eV/Å. Atoms tagged 0 stayed where the potentials put them, and those tagged 2 moved as one body. The undoped stacks' and crystalline oxides' values were calculated beforehand in the DFT code, with the same PAW files. A threshold shift is the vacuum step of a blank, which is the same stack with a layer of HfO₂, less this stack's.", "check_against_measurements": "This method missed its check: for six elements, differences between mean shifts were 0.32 V off, where 0.25 was allowed and predicting no change gives 0.44. That supports a large change's direction, and not its size. The other quantities are unchecked. Measured with Al alone, in other stacks: +40 mV for each 10¹⁴/cm² (Suarez-Segovia et al., IEEE Electron Device Letters), and +0.12 V for 0.56 nm of its oxide (Zheng et al., IEEE Transactions on Electron Devices, 2022). No measured shift was compared for Li.", "limits": "There is no silicon channel, gate metal or fixed charge, and the layer was put at the interface by hand. The potentials have no explicit long-range electrostatics. PET-MAD's energies favour large dipoles more than r²SCAN's do, so it probably exaggerates differences between layers. The slab's free faces can set its gap. The melt's height is fixed by an assumed volume for each oxide, which the added thickness mostly repeats.", "note": "This is one small glass. Its step scatters from glass to glass by 0.6 to 1.2 V, depending on the layer, so only the mean of many is a prediction. A state's shares are as the DFT code divides it among the atoms, and another division would give other shares.", "zero_of_the_shifts": "The blank only adds HfO₂ to HfO₂, which should shift nothing, yet its vacuum step lies 0.26 ± 0.05 V from that of the stack with no layer, for an unknown cause. So the zero of these shifts is unsure by about that much, and those from the blank were mostly more negative than the measured ones.", "threshold_shift_of_all_cells_V": {"mean": -0.633, "standard_error": 0.081, "cells": 126, "mean_from_the_stack_with_no_layer": -0.372}, "r2SCAN": {"vacuum_step_hafnia_less_silica_eV": -0.302, "slab_gap_eV": 4.283, "highest_filled_state_shares": {"O": 0.94, "Si": 0.01, "Hf": 0.03, "Li": 0.02, "Al": 0.01}, "lowest_empty_state_shares": {"O": 0.39, "Si": 0.0, "Hf": 0.61, "Li": 0.01, "Al": 0.0}, "threshold_shift_V": -0.245, "largest_force_left_eV_per_angstrom": 0.097, "dopants": {"Al": {"effective_coordination_number": 3.96, "oxygen_bond_angstrom": 1.754, "share_of_its_oxygens_on_Si": 0.38, "share_of_its_oxygens_on_Hf": 0.62}, "Li": {"effective_coordination_number": 3.24, "oxygen_bond_angstrom": 1.937, "share_of_its_oxygens_on_Si": 0.48, "share_of_its_oxygens_on_Hf": 0.71}}, "Si_O_Si_bridges": 44, "oxygens_on_one_Si": 8, "O_O_bonds": 0}, "structure_from_the_learned_potentials": {"cell_angstrom": [10.5, 10.5, 28.0], "elements": "O O Si Si O O O O O Si O O O Si Si Si O O Si O Si O O Si O Si O Si O O O O O O O Si Si O Si O Si Si Si O O O Si Si O Si O O O O Si O O Si O O O O O O Si O O O O O Si O Hf O O O O Hf Hf Hf O O O O O Hf O Hf O Hf O O O O Hf Hf O O Hf O O O Hf Hf Hf O O O O Hf O O Hf O O Hf Hf O O O O O O O O Hf O Hf O O O O Hf O O O Hf Hf O Hf O O Hf O Li Li Li Li Al O O Al O O O Li Li O", "tags": "01011100010100111110101100111011011000000010000101000001101110110101001122121222111121212111222212121112122211222112112212211112111212212221121211111111111111", "positions_angstrom": [[4.548, 9.423, 6.503], [9.899, 3.491, 9.51], [1.286, 8.733, 9.112], [0.719, 2.677, 9.945], [2.922, 0.544, 12.636], [4.353, 10.439, 10.126], [8.358, 1.677, 8.674], [8.595, 7.397, 7.967], [8.01, 4.345, 7.779], [5.094, 6.582, 10.359], [7.079, 8.586, 6.014], [0.83, 1.636, 11.198], [4.397, 6.359, 8.89], [4.321, 5.8, 7.394], [5.558, 9.513, 10.842], [2.248, 9.872, 13.574], [8.903, 8.36, 10.456], [3.392, 6.448, 14.452], [7.8, 5.197, 11.274], [0.946, 1.65, 8.656], [9.336, 7.195, 9.429], [2.76, 8.645, 8.425], [6.017, 1.779, 9.87], [3.425, 2.11, 12.781], [8.089, 6.135, 5.788], [7.242, 4.876, 6.434], [7.014, 10.187, 10.643], [4.409, 1.584, 9.91], [4.37, 2.233, 14.036], [6.336, 0.711, 5.532], [5.633, 8.09, 10.116], [1.781, 5.899, 12.454], [6.229, 2.314, 7.571], [6.768, 10.413, 18.879], [2.377, 3.328, 13.016], [0.662, 1.818, 7.045], [0.393, 9.435, 6.438], [3.767, 2.085, 8.506], [6.037, 2.273, 5.973], [2.039, 2.406, 6.469], [8.977, 3.139, 8.243], [6.831, 1.205, 8.572], [0.441, 0.105, 11.527], [0.237, 0.528, 6.139], [6.647, 10.227, 7.951], [4.456, 2.57, 5.833], [3.451, 2.866, 7.088], [8.278, 9.487, 11.421], [1.895, 8.942, 5.996], [1.413, 4.321, 12.161], [9.952, 2.892, 6.96], [6.951, 3.549, 5.462], [3.434, 4.455, 7.37], [9.718, 8.455, 5.845], [8.378, 7.651, 6.38], [3.983, 2.351, 11.247], [1.612, 3.904, 10.569], [3.227, 8.516, 6.851], [0.711, 10.028, 13.02], [10.427, 4.199, 12.736], [2.656, 8.424, 12.897], [3.613, 6.975, 6.524], [7.098, 2.063, 13.32], [4.095, 6.603, 11.658], [6.135, 9.835, 6.453], [8.864, 5.858, 10.191], [0.512, 7.299, 9.289], [6.299, 5.562, 10.668], [0.296, 9.447, 8.051], [5.799, 5.492, 6.828], [3.056, 6.825, 12.91], [1.329, 9.605, 10.502], [1.495, 0.119, 21.008], [5.33, 8.873, 20.529], [8.008, 3.62, 11.445], [0.126, 0.123, 22.481], [9.285, 7.447, 18.156], [9.332, 1.868, 22.109], [1.494, 7.119, 21.007], [9.332, 8.867, 22.111], [2.771, 8.561, 17.388], [8.471, 3.932, 15.164], [0.334, 9.389, 16.293], [6.666, 7.092, 18.979], [5.375, 7.122, 22.487], [8.826, 3.056, 13.421], [8.187, 0.118, 22.537], [5.584, 5.444, 18.259], [2.607, 1.869, 20.725], [7.856, 3.514, 17.126], [6.538, 3.733, 18.783], [5.921, 4.441, 14.358], [0.127, 7.122, 22.482], [8.186, 3.619, 22.536], [4.079, 8.868, 22.112], [6.743, 7.119, 21.013], [1.614, 3.439, 18.941], [0.079, 5.375, 20.524], [2.136, 10.449, 17.023], [7.855, 1.869, 20.725], [5.166, 9.36, 12.369], [6.172, 7.466, 14.466], [6.126, 0.281, 16.717], [1.494, 3.619, 21.008], [4.438, 8.806, 18.595], [8.186, 7.118, 22.538], [5.375, 0.121, 22.486], [7.856, 5.37, 20.724], [4.144, 0.298, 17.721], [3.146, 6.672, 16.531], [7.857, 8.868, 20.725], [5.375, 3.621, 22.488], [4.079, 5.368, 22.113], [9.449, 3.922, 18.223], [9.186, 6.759, 15.041], [4.08, 1.868, 22.114], [7.677, 8.691, 18.285], [7.034, 5.445, 16.825], [0.08, 8.873, 20.525], [5.329, 5.374, 20.53], [4.031, 6.852, 18.511], [0.126, 3.62, 22.48], [2.934, 3.62, 22.536], [8.828, 1.649, 17.309], [1.423, 0.369, 18.871], [0.19, 2.292, 18.428], [1.283, 6.254, 16.635], [6.744, 0.118, 21.014], [8.086, 9.721, 16.57], [4.229, 5.038, 16.787], [5.805, 8.677, 17.238], [2.935, 0.119, 22.536], [10.251, 7.467, 16.468], [0.079, 1.874, 20.523], [2.608, 8.869, 20.721], [5.895, 10.275, 14.915], [9.331, 5.369, 22.11], [6.743, 3.619, 21.013], [5.328, 1.874, 20.529], [9.625, 0.517, 15.893], [9.628, 1.443, 14.199], [2.934, 7.119, 22.535], [7.241, 5.893, 14.726], [2.607, 5.369, 20.723], [9.391, 5.586, 19.064], [3.907, 1.82, 19.139], [3.135, 9.574, 11.319], [4.174, 4.618, 14.838], [5.984, 2.685, 14.481], [0.826, 1.496, 16.601], [9.365, 0.171, 11.333], [6.286, 9.041, 13.745], [2.615, 10.102, 15.069], [7.849, 9.075, 12.883], [8.039, 5.785, 12.773], [9.861, 6.051, 13.34], [6.888, 2.193, 11.501], [6.345, 2.238, 16.202]]}, "structure_after_r2SCAN": {"cell_angstrom": [10.5, 10.5, 28.0], "elements": "O O Si Si O O O O O Si O O O Si Si Si O O Si O Si O O Si O Si O Si O O O O O O O Si Si O Si O Si Si Si O O O Si Si O Si O O O O Si O O Si O O O O O O Si O O O O O Si O Hf O O O O Hf Hf Hf O O O O O Hf O Hf O Hf O O O O Hf Hf O O Hf O O O Hf Hf Hf O O O O Hf O O Hf O O Hf Hf O O O O O O O O Hf O Hf O O O O Hf O O O Hf Hf O Hf O O Hf O Li Li Li Li Al O O Al O O O Li Li O", "tags": "01011100010100111110101100111011011000000010000101000001101110110101001122121222111121212111222212121112122211222112112212211112111212212221121211111111111111", "positions_angstrom": [[4.548, 9.423, 6.503], [9.922, 3.496, 9.487], [1.286, 8.733, 9.112], [0.734, 2.683, 9.925], [2.913, 0.562, 12.516], [4.389, 10.442, 10.05], [8.358, 1.677, 8.674], [8.595, 7.397, 7.967], [8.01, 4.345, 7.779], [5.152, 6.588, 10.307], [7.079, 8.586, 6.014], [0.834, 1.663, 11.191], [4.397, 6.359, 8.89], [4.321, 5.8, 7.394], [5.595, 9.52, 10.768], [2.313, 9.848, 13.454], [8.898, 8.336, 10.446], [3.398, 6.451, 14.332], [7.822, 5.172, 11.139], [0.946, 1.65, 8.656], [9.35, 7.196, 9.41], [2.76, 8.645, 8.425], [6.02, 1.802, 9.853], [3.406, 2.126, 12.725], [8.089, 6.135, 5.788], [7.242, 4.876, 6.434], [7.046, 10.204, 10.56], [4.421, 1.589, 9.89], [4.35, 2.242, 13.978], [6.336, 0.711, 5.532], [5.693, 8.094, 10.052], [1.83, 5.919, 12.298], [6.229, 2.314, 7.571], [6.917, 10.459, 18.629], [2.366, 3.354, 12.951], [0.662, 1.818, 7.045], [0.393, 9.435, 6.438], [3.767, 2.085, 8.506], [6.037, 2.273, 5.973], [2.039, 2.406, 6.469], [8.977, 3.139, 8.243], [6.831, 1.205, 8.572], [0.462, 0.125, 11.512], [0.237, 0.528, 6.139], [6.647, 10.227, 7.951], [4.456, 2.57, 5.833], [3.451, 2.866, 7.088], [8.296, 9.505, 11.366], [1.895, 8.942, 5.996], [1.436, 4.349, 12.056], [9.952, 2.892, 6.96], [6.951, 3.549, 5.462], [3.434, 4.455, 7.37], [9.718, 8.455, 5.845], [8.378, 7.651, 6.38], [3.998, 2.377, 11.21], [1.672, 3.9, 10.48], [3.227, 8.516, 6.851], [0.744, 10.008, 12.993], [10.431, 4.251, 12.567], [2.684, 8.418, 12.726], [3.613, 6.975, 6.524], [7.105, 2.068, 13.214], [4.195, 6.582, 11.618], [6.135, 9.835, 6.453], [8.914, 5.826, 10.102], [0.512, 7.299, 9.289], [6.344, 5.541, 10.516], [0.296, 9.447, 8.051], [5.799, 5.492, 6.828], [3.096, 6.829, 12.796], [1.344, 9.633, 10.474], [1.584, 0.124, 20.745], [5.419, 8.878, 20.265], [8.007, 3.592, 11.289], [0.216, 0.128, 22.217], [9.338, 7.442, 17.916], [9.421, 1.874, 21.845], [1.583, 7.124, 20.743], [9.421, 8.872, 21.847], [2.767, 8.524, 17.21], [8.496, 3.961, 14.96], [0.414, 9.384, 16.002], [6.732, 7.082, 18.723], [5.464, 7.127, 22.224], [8.834, 3.065, 13.246], [8.276, 0.124, 22.273], [5.637, 5.43, 18.044], [2.696, 1.874, 20.461], [7.929, 3.516, 16.923], [6.616, 3.731, 18.557], [5.911, 4.448, 14.165], [0.216, 7.127, 22.218], [8.276, 3.624, 22.272], [4.168, 8.873, 21.848], [6.832, 7.124, 20.75], [1.722, 3.414, 18.657], [0.169, 5.38, 20.26], [2.179, 10.422, 16.803], [7.944, 1.874, 20.461], [5.173, 9.376, 12.283], [6.139, 7.471, 14.336], [6.176, 0.327, 16.574], [1.584, 3.624, 20.744], [4.45, 8.799, 18.384], [8.275, 7.123, 22.274], [5.464, 0.126, 22.222], [7.945, 5.375, 20.46], [4.184, 0.292, 17.54], [3.136, 6.618, 16.389], [7.946, 8.873, 20.461], [5.464, 3.626, 22.224], [4.168, 5.374, 21.85], [9.529, 3.912, 17.998], [9.182, 6.783, 14.829], [4.169, 1.873, 21.85], [7.736, 8.692, 18.043], [7.076, 5.446, 16.613], [0.169, 8.878, 20.261], [5.418, 5.379, 20.266], [4.087, 6.845, 18.303], [0.216, 3.625, 22.216], [3.023, 3.625, 22.272], [8.892, 1.65, 17.036], [1.452, 0.363, 18.625], [0.279, 2.29, 18.163], [1.264, 6.23, 16.424], [6.833, 0.123, 20.75], [8.167, 9.707, 16.327], [4.246, 4.996, 16.609], [5.852, 8.719, 17.058], [3.024, 0.124, 22.272], [10.277, 7.485, 16.227], [0.169, 1.879, 20.259], [2.697, 8.874, 20.457], [5.928, 10.33, 14.775], [9.42, 5.374, 21.846], [6.832, 3.624, 20.75], [5.417, 1.879, 20.266], [9.685, 0.509, 15.629], [9.689, 1.463, 13.946], [3.023, 7.124, 22.271], [7.23, 5.902, 14.558], [2.696, 5.374, 20.459], [9.491, 5.593, 18.801], [3.96, 1.874, 18.883], [3.171, 9.59, 11.206], [4.158, 4.573, 14.695], [5.984, 2.699, 14.356], [0.898, 1.466, 16.328], [9.398, 0.165, 11.261], [6.286, 9.055, 13.664], [2.81, 10.03, 14.91], [7.857, 9.111, 12.826], [8.04, 5.775, 12.621], [9.839, 6.066, 13.168], [6.806, 2.264, 11.457], [6.365, 2.284, 16.061]]}, "run_times": ["melt and quench of 2 cells with the learned potential PET-MAD, 64 runs (158 atoms): 1,994 to 8,509 s each on 4 vCPUs (AMD EPYC, Intel Xeon).", "r²SCAN relaxation, 126 runs (158 atoms): 89 to 1,089 s each on 16 vCPUs (AMD EPYC, Intel Xeon).", "HSE06 single point, 4 runs (158 atoms): 384 to 628 s each on 16 vCPUs (AMD EPYC, Intel Xeon)."]}